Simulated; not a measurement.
{"formula": "Pd2Pt3Cu4", "space_group": "C2/m", "property": "relaxed structure and formation energy", "method": {"name": "r²SCAN", "program": "dft", "known_error": "On alloys and other crystals with few anions or none in our tests, it missed measured formation enthalpies by 0.05 eV per atom and volumes by 1.5% on average. Its competing phases and elements may have used any of our builds. Put on one zero, their energies agreed within 0.13 meV per atom in nine of ten, but about one magnetic run in fifty ended in another state."}, "notes": ["A learned potential took the relaxation's first steps, and DFT finished it. No distortion of lower symmetry was looked for, except any that an order of spins or orbitals brings, so the crystal may be unstable against one.", "The values with spin–orbit coupling rest on a further run, with no atom moved. All the others leave it out.", "The hull is built from a list of measured and predicted phases of these elements, in the same method. Most of those were relaxed by a learned potential and then loosely by DFT, which in a few left the potential's cell as it was.", "In our tests the cohesive energies of 22 transition metals missed by 0.4 eV per atom on average, and a compound carries its elements' errors in proportion.", "The states at the Fermi level are averaged over about 0.1 eV.", "A label such as Pt1 counts that element's sites, in the structure's order.", "The formation energy is relative to fcc Pd (ferromagnetic in r²SCAN, unlike the real metal; the moments lower that metal by about 10 meV per Pd atom), fcc Pt and fcc Cu.", "Our list of phases has no other structure of this formula, so none was compared."], "structure": {"cell": {"a": 8.279, "b": 3.849, "c": 7.993, "beta": 105.52}, "sites": [["Pd", "4i", 0.3317, 0, 0.7835], ["Pt", "2a", 0, 0, 0], ["Pt", "4i", 0.3362, 0, 0.4401], ["Cu", "4i", 0.002, 0, 0.3332], ["Cu", "4i", 0.3342, 0, 0.1101]], "relaxed_in": "r²SCAN", "before_relaxation": {"source": "a calculated one from the Alexandria database", "space_group": "C2/m", "cell": {"a": 8.381, "b": 3.896, "c": 8.066, "beta": 105.79}, "sites": [["Pd", "4i", 0.3318, 0, 0.7828], ["Pt", "2a", 0, 0, 0], ["Pt", "4i", 0.3359, 0, 0.4404], ["Cu", "4i", 0.0016, 0, 0.3334], ["Cu", "4i", 0.334, 0, 0.11]]}}, "values": {"formation_energy_eV_per_atom": -0.125, "energy_above_hull_meV_per_atom": 28, "cohesive_energy_eV_per_atom": 4.66, "band_gap_eV": 0.0, "states_at_fermi_level_per_eV_per_atom": 0.71, "unenhanced_sommerfeld_coefficient_mJ_per_K2_per_mol_of_atoms": 1.68, "density_g_per_cm3": 14.24, "volume_Å3_per_atom": 13.63, "magnetic_order": "none", "formation_energy_with_spin_orbit_eV_per_atom": -0.12, "band_gap_with_spin_orbit_eV": 0.0, "states_at_fermi_level_with_spin_orbit_per_eV_per_atom": 0.69, "dimensions_of_bonding": 3, "is_polar": false, "nearest_neighbours_Å": {"Pd–Cu": 2.61, "Pt–Pt": 2.62, "Pt–Cu": 2.63}, "neighbours": {"Pd": "7 Cu (1 at 2.61, 2 at 2.63 and 4 at 2.67 Å) and 5 Pt (2 at 2.71, 2 at 2.74 and 1 at 2.75 Å) [cuboctahedron]", "Pt1": "8 Cu (4 at 2.65, 2 at 2.66 and 2 at 2.67 Å) and 4 Pd at 2.71 Å [cuboctahedron]", "Pt2": "3 Pt (1 at 2.62 and 2 at 2.72 Å), 6 Cu at 2.63 to 2.74 Å and 3 Pd (2 at 2.74 and 1 at 2.75 Å) [cuboctahedron]", "Cu1": "6 Pt at 2.64 to 2.74 Å, 3 Pd at 2.67 Å and 3 Cu (1 at 2.68 and 2 at 2.74 Å) [cuboctahedron]", "Cu2": "4 Pd (1 at 2.61, 2 at 2.63 and 1 at 2.67 Å), 4 Pt (1 at 2.63, 2 at 2.65 and 1 at 2.67 Å) and 4 Cu (2 at 2.73 and 2 at 2.74 Å) [cuboctahedron]"}, "shortest_distances_of_other_pairs_Å": {"Pd–Pd": 3.82}, "lowest_mixture_of_other_formulas": [{"formula": "PtCu", "space_group": "R-3m", "share_of_atoms": 0.556, "formation_energy_eV_per_atom": -0.184, "structure_is_from": "the Materials Project"}, {"formula": "PdCu", "space_group": "Pm-3m", "share_of_atoms": 0.222, "formation_energy_eV_per_atom": -0.124, "structure_is_from": "the Materials Project"}, {"formula": "Pd2PtCu", "space_group": "Cmmm", "share_of_atoms": 0.222, "formation_energy_eV_per_atom": -0.102, "structure_is_from": "Alexandria"}], "energy_above_that_mixture_meV_per_atom": 28}, "notes_on_the_results": {"notes": ["No lower state came from starting with parallel or opposed spins."]}, "run_times": {"relaxation_and_ground_state": ["The learned potential PET-MAD, first guess at the structure, which DFT may not use (9 atoms): 10 s on 4 vCPUs (AMD EPYC).", "r²SCAN single point, 5 runs (9 atoms): from 8 s (288 k-points, light settings) to 12 s (72 k-points, spin-polarised) on 4 vCPUs (AMD EPYC), summing to 53 s.", "r²SCAN single point, 9 runs: from 8 s (9 atoms, 288 k-points, spin-polarised, light settings) to 38 s (18 atoms, 150 k-points, spin-polarised, light settings) on 16 vCPUs (AMD EPYC), summing to 2.7 min.", "r²SCAN relaxation (9 atoms, 300 k-points, 6 steps): 13 s on 16 vCPUs (AMD EPYC).", "r²SCAN single point with band energies (9 atoms, 384 k-points, bands at 533 k-points): 20 s on 16 vCPUs (AMD EPYC).", "r²SCAN single point with density of states (9 atoms, 192 k-points, 1,536-point k-mesh for the density of states): 13 s on 16 vCPUs (AMD EPYC).", "r²SCAN+SOC single point with density of states (9 atoms, 192 k-points, 1,536-point k-mesh for the density of states): 51 s on 16 vCPUs (AMD EPYC).", "Together these used 74 vCPU-minutes."]}}